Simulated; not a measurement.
{"series": "Core levels of the products of the adsorption of the compounds MF6 on bare monoclinic HfO₂(001)", "what_changes": "the central atom M", "about": "These values are gathered from the members' own records, and the series may have further members that aren't given here. A pair of members is compared in the methods that have both. The methods disagree on it if two put it in opposite orders, each by more than any stated margin, and it's otherwise too close to tell if one is within that margin. Signs are counted likewise. A percentage is null where the mean size is within the margin. Agreement between methods doesn't show that they're right.", "quantities": [{"quantity": "shift of the named atom's line from the free molecule's, in eV", "methods_and_checks": ["Plane-wave PAW DFT in VASP 6.6.1, as the difference of total energies with and without a core hole, corrected on a surface for the hole's periodic images. Each functional takes the same structure, which r²SCAN+rVV10 in our DFT code relaxed, mostly from a learned potential's proposal. Each element's binding energies are tied to one measured line, so the functionals' agreement on their size shows little, and it's their changes between members that test them. The runs have a frozen core, and on our test molecules r²SCAN's 2p shifts of Al, Si, P and S were on average 6 to 7% larger than all-electron PySCF's, by up to 0.6 eV, and some metals' were off by as large a share or more. A small shift whose initial- and final-state parts nearly cancel can be off by a larger one. A member with unlike atoms of an element gives the sort that its note names. Unless the quantity names an element, that atom can be of another element from one member to the next, as the one that binds comes first. Outside metals each face has its own zero, its vacuum level, so a change of binding energy between faces includes that of their potentials, and spectra wouldn't show it as it stands. Members can differ in their site and coverage, and their own records have the known errors."], "members": [{"member": "MoF6", "note": "3d5/2 of Mo in F4Mo, bonded to 4 F, and to 2 O of the surface; counted from free MoF6's Mo bonded to 6 F; its own record has a doubt; its sort is unchecked against measurements. Its energy was slow to settle, probably as electrons drifted into a level that the hole pulls down, so every functional's value may include some or all of that transfer. Its values, but for PBEsol's, are from a second start, which stops sooner, with less transfer of electrons, and where a transfer is real the first may be the better.", "r²SCAN": -3.61, "HSE06": -3.7, "PBEsol": -3.52}, {"member": "WF6", "note": "4f7/2 of W in F5W, bonded to 5 F, and to O of the surface; counted from free WF6's W bonded to 6 F; its own record has a doubt; its sort is unchecked against measurements. Its energy was slow to settle, probably as electrons drifted into a level that the hole pulls down, so every functional's value may include some or all of that transfer. Its values, but for PBEsol's, are from a second start, which stops sooner, with less transfer of electrons, and where a transfer is real the first may be the better.", "HSE06": -2.98, "PBEsol": -2.96}]}, {"quantity": "F 1s binding energy from the clean face's vacuum level, in eV", "methods_and_checks": ["Plane-wave PAW DFT in VASP 6.6.1, as the difference of total energies with and without a core hole, corrected on a surface for the hole's periodic images. Each functional takes the same structure, which r²SCAN+rVV10 in our DFT code relaxed, mostly from a learned potential's proposal. Each element's binding energies are tied to one measured line, so the functionals' agreement on their size shows little, and it's their changes between members that test them. The runs have a frozen core, and on our test molecules r²SCAN's 2p shifts of Al, Si, P and S were on average 6 to 7% larger than all-electron PySCF's, by up to 0.6 eV, and some metals' were off by as large a share or more. A small shift whose initial- and final-state parts nearly cancel can be off by a larger one. A member with unlike atoms of an element gives the sort that its note names. Unless the quantity names an element, that atom can be of another element from one member to the next, as the one that binds comes first. Outside metals each face has its own zero, its vacuum level, so a change of binding energy between faces includes that of their potentials, and spectra wouldn't show it as it stands. Members can differ in their site and coverage, and their own records have the known errors."], "members": [{"member": "MoF6", "note": "1s of F in F4Mo, bonded to Mo, and to 2 Hf of the surface; its sort is unchecked against measurements", "r²SCAN": 691.57, "HSE06": 691.55, "PBEsol": 691.48}, {"member": "WF6", "note": "1s of F, bonded to 2 Hf of the surface; its sort is unchecked against measurements", "r²SCAN": 690.96, "HSE06": 690.9, "PBEsol": 690.92}], "agreement": {"margin": 0.1, "all methods": {"on_each_member's_sign": {"agree": 2, "disagree": 0}, "on_each_pair's_order": {"agree": 1, "disagree": 0}}, "HSE06 against r²SCAN": {"on_each_member's_sign": {"agree": 2, "disagree": 0}, "on_each_pair's_order": {"agree": 1, "disagree": 0}, "mean_difference": -0.04, "mean_absolute_difference_as_percent_of_the_mean_size": 0.0, "mean_absolute_difference_in_changes_between_members_as_percent_of_their_mean_size": 6.6}, "PBEsol against r²SCAN": {"on_each_member's_sign": {"agree": 2, "disagree": 0}, "on_each_pair's_order": {"agree": 1, "disagree": 0}, "mean_difference": -0.065, "mean_absolute_difference_as_percent_of_the_mean_size": 0.0, "mean_absolute_difference_in_changes_between_members_as_percent_of_their_mean_size": 8.2}}}, {"quantity": "shift from the substrate's own line, of a surface atom that the species has changed, in eV", "methods_and_checks": ["Plane-wave PAW DFT in VASP 6.6.1, as the difference of total energies with and without a core hole, corrected on a surface for the hole's periodic images. Each functional takes the same structure, which r²SCAN+rVV10 in our DFT code relaxed, mostly from a learned potential's proposal. Each element's binding energies are tied to one measured line, so the functionals' agreement on their size shows little, and it's their changes between members that test them. The runs have a frozen core, and on our test molecules r²SCAN's 2p shifts of Al, Si, P and S were on average 6 to 7% larger than all-electron PySCF's, by up to 0.6 eV, and some metals' were off by as large a share or more. A small shift whose initial- and final-state parts nearly cancel can be off by a larger one. A member with unlike atoms of an element gives the sort that its note names. Unless the quantity names an element, that atom can be of another element from one member to the next, as the one that binds comes first. Outside metals each face has its own zero, its vacuum level, so a change of binding energy between faces includes that of their potentials, and spectra wouldn't show it as it stands. Members can differ in their site and coverage, and their own records have the known errors."], "members": [{"member": "MoF6", "note": "4f7/2 of surface Hf bonded to 4 O, and to F of the species; its sort is unchecked against measurements", "r²SCAN": 0.1, "HSE06": 0.12, "PBEsol": 0.11}, {"member": "WF6", "note": "4f7/2 of surface Hf bonded to 5 O, and to 2 F of the species; its sort is unchecked against measurements", "r²SCAN": 0.49, "HSE06": 0.51, "PBEsol": 0.48}], "agreement": {"margin": 0.1, "all methods": {"on_each_member's_sign": {"agree": 1, "disagree": 0, "too_close_to_tell": 1}, "on_each_pair's_order": {"agree": 1, "disagree": 0}}, "HSE06 against r²SCAN": {"on_each_member's_sign": {"agree": 1, "disagree": 0, "too_close_to_tell": 1}, "on_each_pair's_order": {"agree": 1, "disagree": 0}, "mean_difference": 0.02, "mean_absolute_difference_as_percent_of_the_mean_size": 6.8, "mean_absolute_difference_in_changes_between_members_as_percent_of_their_mean_size": 0.0}, "PBEsol against r²SCAN": {"on_each_member's_sign": {"agree": 1, "disagree": 0, "too_close_to_tell": 1}, "on_each_pair's_order": {"agree": 1, "disagree": 0}, "mean_difference": 0.0, "mean_absolute_difference_as_percent_of_the_mean_size": 3.4, "mean_absolute_difference_in_changes_between_members_as_percent_of_their_mean_size": 5.1}}}]}